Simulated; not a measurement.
{"series": "Permittivity and gap: anatase TiO₂ with 1 M for Ti and 1 Sb for Ti in 16 formula units, in the lowest arrangement found, stress-free", "what_changes": "M", "about": "These values are gathered from the members' own records, and the series may have further members that aren't given here. A pair of members is compared in the methods that have both. The methods disagree on it if two put it in opposite orders, each by more than any stated margin, and it's otherwise too close to tell if one is within that margin. Signs are counted likewise. A percentage is null where the mean size is within the margin. Agreement between methods doesn't show that they're right.", "quantities": [{"quantity": "1000 over the mean static permittivity", "methods_and_checks": ["DFT in VASP at 0 K, in small ordered cells, from structures that the learned potential PET-MAD proposed. Each functional has its own relaxations. A ferroelectric cell's permittivity is that of one frozen domain. So a dopant or strain that makes it more polar can lower it here, and yet raise it at room temperature, by bringing the Curie point nearer. No such permittivity has a check against measurements. Of the checks against measurements that bear on such cells, r²SCAN+rVV10 passed 1 and missed 3, as the members' records say. It missed the check of changes with doping and alloying. A doped cell is one arrangement in one shape of cell, either of which can decide the sign of a change."], "members": [{"member": "Al", "note": "As the cell repeats, its added Al and Sb atoms form endless rows of sites under 4 Å apart.", "r²SCAN+rVV10": 26.2, "PBEsol": 24.2, "LDA": 27.9}, {"member": "Ga", "r²SCAN+rVV10": 24.1, "PBEsol": 21.9, "LDA": 26.1}, {"member": "In", "note": "By formal charges, its ions' shifts give a polarisation in µC/cm² of 1.3 in r²SCAN+rVV10, 1.6 in PBEsol and 1.1 in the LDA. Its own record lists a doubt.", "r²SCAN+rVV10": 18.7, "PBEsol": 19.6, "LDA": 14.6}, {"member": "La", "note": "By formal charges, its ions' shifts give a polarisation in µC/cm² of 7.3 in r²SCAN+rVV10, 7.2 in PBEsol and 7.5 in the LDA. Its own record lists a doubt.", "r²SCAN+rVV10": 25.5, "PBEsol": 23.6, "LDA": 14.0}, {"member": "Sc", "note": "By formal charges, its ions' shifts give a polarisation in µC/cm² of 0.9 in r²SCAN+rVV10, 1 in PBEsol and 1 in the LDA. Its own record lists a doubt.", "r²SCAN+rVV10": 20.7, "PBEsol": 17.6, "LDA": 23.5}, {"member": "Y", "note": "By formal charges, its ions' shifts give a polarisation in µC/cm² of 1.8 in r²SCAN+rVV10, 1.9 in PBEsol and 1.3 in the LDA. Its own record lists a doubt.", "r²SCAN+rVV10": 22.4, "PBEsol": 20.9, "LDA": 17.9}], "agreement": {"margin": 0.4, "all methods": {"on_each_member's_sign": {"agree": 6, "disagree": 0}, "on_each_pair's_order": {"agree": 9, "disagree": 6}}, "PBEsol against r²SCAN+rVV10": {"on_each_member's_sign": {"agree": 6, "disagree": 0}, "on_each_pair's_order": {"agree": 14, "disagree": 1}, "mean_difference": -1.63, "mean_absolute_difference_as_percent_of_the_mean_size": 8.4, "mean_absolute_difference_in_changes_between_members_as_percent_of_their_mean_size": 41.4}, "LDA against r²SCAN+rVV10": {"on_each_member's_sign": {"agree": 6, "disagree": 0}, "on_each_pair's_order": {"agree": 10, "disagree": 5}, "mean_difference": -2.27, "mean_absolute_difference_as_percent_of_the_mean_size": 19.3, "mean_absolute_difference_in_changes_between_members_as_percent_of_their_mean_size": 180.6}}}, {"quantity": "the permittivity between fields of ±1 MV/cm along the most polarisable axis", "methods_and_checks": ["DFT in VASP at 0 K, in small ordered cells, from structures that the learned potential PET-MAD proposed. Each functional has its own relaxations. Of the checks against measurements that bear on such cells, r²SCAN+rVV10 passed none and missed 1, as the members' records say. A doped cell is one arrangement in one shape of cell, either of which can decide the sign of a change."], "members": [{"member": "Al", "note": "As the cell repeats, its added Al and Sb atoms form endless rows of sites under 4 Å apart.", "r²SCAN+rVV10": 46.8, "PBEsol": 51.3, "LDA": 43.3}, {"member": "Ga", "r²SCAN+rVV10": 50.1, "PBEsol": 55.0, "LDA": 45.4}, {"member": "In", "note": "The field switches it in PBEsol. Its own record lists a doubt.", "r²SCAN+rVV10": 73.3, "PBEsol": 80.1, "LDA": 65.1}, {"member": "La", "note": "The field switches it in r²SCAN+rVV10 and PBEsol. Its own record lists a doubt.", "r²SCAN+rVV10": 75.6, "PBEsol": 81.3, "LDA": 63.6}, {"member": "Sc", "note": "Its own record lists a doubt.", "r²SCAN+rVV10": 61.2, "PBEsol": 68.2, "LDA": 53.3}, {"member": "Y", "note": "The field switches it in r²SCAN+rVV10 and PBEsol. Its own record lists a doubt.", "r²SCAN+rVV10": 77.0, "PBEsol": 82.2, "LDA": 69.4}], "agreement": {"margin": 2.1, "all methods": {"on_each_member's_sign": {"agree": 6, "disagree": 0}, "on_each_pair's_order": {"agree": 11, "disagree": 0, "too_close_to_tell": 4}}, "PBEsol against r²SCAN+rVV10": {"on_each_member's_sign": {"agree": 6, "disagree": 0}, "on_each_pair's_order": {"agree": 12, "disagree": 0, "too_close_to_tell": 3}, "mean_difference": 5.68, "mean_absolute_difference_as_percent_of_the_mean_size": 8.9, "mean_absolute_difference_in_changes_between_members_as_percent_of_their_mean_size": 7.8}, "LDA against r²SCAN+rVV10": {"on_each_member's_sign": {"agree": 6, "disagree": 0}, "on_each_pair's_order": {"agree": 12, "disagree": 0, "too_close_to_tell": 3}, "mean_difference": -7.32, "mean_absolute_difference_as_percent_of_the_mean_size": 11.4, "mean_absolute_difference_in_changes_between_members_as_percent_of_their_mean_size": 22.2}}}, {"quantity": "the gap, in eV", "methods_and_checks": ["DFT in VASP at 0 K, in small ordered cells, from structures that the learned potential PET-MAD proposed. Each functional has its own relaxations, but for the hybrids and any G₀W₀, which are on the r²SCAN+rVV10 structures. Of the checks against measurements that bear on such cells, HSE06 passed 1 and missed none, as the members' records say. A doped cell is one arrangement in one shape of cell, either of which can decide the sign of a change."], "members": [{"member": "Al", "note": "As the cell repeats, its added Al and Sb atoms form endless rows of sites under 4 Å apart.", "r²SCAN+rVV10": 2.57, "PBEsol": 2.19, "LDA": 2.15, "HSE06": 3.75, "dielectric-dependent hybrid": 3.64}, {"member": "Ga", "r²SCAN+rVV10": 2.65, "PBEsol": 2.27, "LDA": 2.23, "HSE06": 3.82, "dielectric-dependent hybrid": 3.72}, {"member": "In", "note": "Its own record lists a doubt.", "r²SCAN+rVV10": 2.62, "PBEsol": 2.23, "LDA": 2.19, "HSE06": 3.77, "dielectric-dependent hybrid": 3.69}, {"member": "La", "note": "Its own record lists a doubt.", "r²SCAN+rVV10": 2.5, "PBEsol": 2.1, "LDA": 2.04, "HSE06": 3.64, "dielectric-dependent hybrid": 3.6}, {"member": "Sc", "note": "Its own record lists a doubt.", "r²SCAN+rVV10": 2.63, "PBEsol": 2.24, "LDA": 2.22, "HSE06": 3.81, "dielectric-dependent hybrid": 3.7}, {"member": "Y", "note": "Its own record lists a doubt.", "r²SCAN+rVV10": 2.58, "PBEsol": 2.19, "LDA": 2.15, "HSE06": 3.73, "dielectric-dependent hybrid": 3.66}], "agreement": {"margin": 0.02, "all methods": {"on_each_member's_sign": {"agree": 6, "disagree": 0}, "on_each_pair's_order": {"agree": 11, "disagree": 0, "too_close_to_tell": 4}}, "PBEsol against r²SCAN+rVV10": {"on_each_member's_sign": {"agree": 6, "disagree": 0}, "on_each_pair's_order": {"agree": 12, "disagree": 0, "too_close_to_tell": 3}, "mean_difference": -0.388, "mean_absolute_difference_as_percent_of_the_mean_size": 15.0, "mean_absolute_difference_in_changes_between_members_as_percent_of_their_mean_size": 13.4}, "LDA against r²SCAN+rVV10": {"on_each_member's_sign": {"agree": 6, "disagree": 0}, "on_each_pair's_order": {"agree": 12, "disagree": 0, "too_close_to_tell": 3}, "mean_difference": -0.428, "mean_absolute_difference_as_percent_of_the_mean_size": 16.5, "mean_absolute_difference_in_changes_between_members_as_percent_of_their_mean_size": 29.9}, "HSE06 against r²SCAN+rVV10": {"on_each_member's_sign": {"agree": 6, "disagree": 0}, "on_each_pair's_order": {"agree": 11, "disagree": 0, "too_close_to_tell": 4}, "mean_difference": 1.16, "mean_absolute_difference_as_percent_of_the_mean_size": 44.8, "mean_absolute_difference_in_changes_between_members_as_percent_of_their_mean_size": 32.0}, "dielectric-dependent hybrid against r²SCAN+rVV10": {"on_each_member's_sign": {"agree": 6, "disagree": 0}, "on_each_pair's_order": {"agree": 12, "disagree": 0, "too_close_to_tell": 3}, "mean_difference": 1.08, "mean_absolute_difference_as_percent_of_the_mean_size": 41.5, "mean_absolute_difference_in_changes_between_members_as_percent_of_their_mean_size": 18.6}}}]}